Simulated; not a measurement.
{"formula": "Cs2LiMnBr6", "space_group": "P-3m1", "property": "magnetic ground state among collinear orders", "method": {"name": "r²SCAN+U+rVV10 (U = 1.7 eV on Mn)", "program": "dft", "known_error": "On oxides and halides with a U in our tests, it told rightly whether a magnet has a net moment or is an antiferromagnet in 158 of 184, missed measured ordered moments by 0.3 μB on average, and gave an order to 10 of 11 that really have none. Its competing phases and elements may have used any of our builds. Put on one zero, their energies agreed within 0.13 meV per atom in nine of ten, but about one magnetic run in fifty ended in another state."}, "notes": ["The moments are spins alone, and a site's is that within a sphere whose radius is about 0.4 of its atom's shortest bond.", "The polarisation is averaged over about 0.1 eV."], "caution": "Some of these results are doubtful; see the notes after them.", "structure": {"cell": {"a": 7.432, "c": 6.393}, "sites": [["Cs", "2d", "1/3", "2/3", 0.251], ["Li", "1a", 0, 0, 0], ["Mn", "1b", 0, 0, 0.5], ["Br", "6i", 0.1633, 0.8367, 0.7365]], "relaxed_in": "r²SCAN+U+rVV10 (U = 1.7 eV on Mn)", "starting_structure": "a calculated one, made by putting other elements into a structure from the Materials Project or the Crystallography Open Database and relaxing it with the learned potential PET-OMat"}, "values": {"magnetic_order": "ferromagnetic", "kind_of_order_is_decided_in_this_method": false, "net_moment_μB_per_formula_unit": 4.0, "magnetisation_T": 0.15, "site_moments_μB": {"Mn": 4.16, "Br": -0.05}, "spin_polarisation_at_fermi_level_percent": 100, "whole_band_gap_of_the_insulating_spin_eV": 3.77, "list_of_orders": [{"order": "parallel spins", "energy_meV_per_magnetic_atom": 0}, {"order": "spins opposed in all of the Mn–Mn pairs at 6.39 Å and none at 7.43 Å", "energy_meV_per_magnetic_atom": 0.0}, {"order": "spins opposed in all of the Mn–Mn pairs at 6.39 Å and 1/3 at 7.43 Å", "energy_meV_per_magnetic_atom": 28}, {"order": "spins opposed in all of the Mn–Mn pairs at 6.39 Å and 2/3 at 7.43 Å", "energy_meV_per_magnetic_atom": 68}]}, "ground_state": {"method": "r²SCAN+U+rVV10", "program": "dft", "energy_above_hull_meV_per_atom": 8}, "notes_on_the_results": {"notes": ["By their coarse meshes of k-points, the list's energies can be several meV off.", "The magnetic order is undecided, since the lowest states are too close to rank with confidence. One of them has opposed spins and no net moment, and the values are for another.", "No state is clearly lower than this one, of those found from seven collinear starts. The list's distances and energies, per Mn, are from rougher runs with fewer k-points, on the structure relaxed from parallel spins. With the full k-points, and relaxed only where that promised a gain, the best other state lies 0.1 meV per Mn lower. That is so slight that parallel spins are shown by convention. The list leaves out further states, from +76 up.", "The Mn ions lie on a symmetry axis and, by a rough count from the net moment, may have their d level partly filled. Uniform strains that split it led to no clearly lower state, but no run started from a Jahn–Teller distortion that alternates from ion to ion. So r²SCAN+U+rVV10 could have missed a gap that needs such a distortion, or an order of the orbitals or charges.", "The electrons with a U may settle in several states, and this is the lowest that a search found in this cell.", "It is a half-metal, with its gap in the minority spin.", "The crystal comes out as a metal with its U, which suits insulators: a U favours moments, and an order of charges or orbitals that would open a gap can be missed."]}}